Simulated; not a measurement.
{"formula": "La2CP", "space_group": "P1", "property": "surface energy and work function", "of": {"face": "(0 1 0)", "terminations": ["P, with 2 La at 0.55 Å and CP at 1.05 Å beneath it as cut", "2 La, with CP at 0.40 Å beneath it as cut"]}, "method": {"name": "r²SCAN on a slab", "program": "dft", "known_error": "In our r²SCAN tests, work functions were 0.2 eV too low on average and up to 0.7 (37 faces of 16 crystals), and five elements' mean surface energies within 21% of measurement; compounds' are untested."}, "notes": ["The surface stress is rough: in our test on one face of a metal, it went from 0.8 to 1.9 N/m with the mesh and the thickness.", "The slab's two sides differ, so its energy and stress are their means, and any pair of numbers is in the order of the terminations.", "The slab is bare and stoichiometric. A learned potential (PET-OMat) chose its cut and starting positions, from which r²SCAN relaxed it, with its middle held. A reconstruction may have been missed, and no other thickness was tried."], "values": {"mean_surface_energy_J_per_m2": 0.9, "work_function_eV": [2.82, 2.37], "mean_tensile_surface_stress_averaged_over_directions_N_per_m": 0.7, "outer_atoms_move_out_from_slab_middle_A": [{"P": -0.35}, {"La": {"least": -0.18, "greatest": -0.08}}]}, "structure": {"cell": {"a": 8.904, "b": 8.953, "c": 9.119, "alpha": 90.45, "beta": 90.08, "gamma": 90.12}, "sites": [["La", "1a", 0, 0, 0], ["La", "1a", -0.0015, 0.8946, 0.5736], ["La", "1a", 0.1202, 0.2549, 0.3556], ["La", "1a", 0.1241, 0.6431, 0.2377], ["La", "1a", 0.2152, 0.2565, 0.7226], ["La", "1a", 0.2327, 0.632, 0.8227], ["La", "1a", 0.3609, 0.8892, 0.4821], ["La", "1a", 0.3678, 0.9911, 0.1188], ["La", "1a", 0.4609, 0.5245, 0.4767], ["La", "1a", 0.4922, 0.4099, 0.1062], ["La", "1a", 0.6023, 0.7616, 0.8584], ["La", "1a", 0.6406, 0.1417, 0.7161], ["La", "1a", 0.7242, 0.7685, 0.231], ["La", "1a", 0.7514, 0.1402, 0.3472], ["La", "1a", 0.8679, 0.3784, 0.968], ["La", "1a", 0.8832, 0.5085, 0.5957], ["C", "1a", 0.123, 0.9496, 0.2659], ["C", "1a", 0.1607, 0.6479, 0.5383], ["C", "1a", 0.1684, 0.4954, 0.5107], ["C", "1a", 0.4244, 0.6778, 0.238], ["C", "1a", 0.4448, 0.7043, 0.0919], ["C", "1a", 0.9214, 0.2383, 0.73], ["C", "1a", 0.9239, 0.1931, 0.5861], ["C", "1a", 0.9738, 0.9196, 0.2831], ["P", "1a", 0.1823, 0.3221, 0.0422], ["P", "1a", 0.2981, 0.953, 0.7958], ["P", "1a", 0.4391, 0.2007, 0.4164], ["P", "1a", 0.5392, 0.4453, 0.7849], ["P", "1a", 0.6782, 0.08, 0.0327], ["P", "1a", 0.6774, 0.8325, 0.5467], ["P", "1a", 0.8011, 0.4571, 0.2844], ["P", "1a", 0.9245, 0.6977, 0.9096]], "relaxed_in": "r²SCAN", "starting_structure": "a calculated one from the Materials Project", "slab": {"atoms": 64, "thickness_A": 17.9, "surface_cell": {"a": 8.9, "b": 9.12, "gamma": 89.9}}}, "ground_state": {"method": "r²SCAN", "program": "dft", "energy_above_hull_meV_per_atom": 8, "magnetic_order": "none"}, "notes_on_the_results": {"notes": ["The cut breaks 14.8 La–P (2.90 to 3.56 Å), 12.3 La–La (3.49 to 4.00 Å) and 4.9 La–C (2.76 to 3.34 Å) bonds per nm², for the two new faces together.", "Another cut of this face gives 0.9 J/m², as the mean of its two sides."]}, "run_times": {"this_property": ["The learned potential PET-OMat, first guess at the structure, which DFT may not use (32 atoms): 11 s on 4 vCPUs (Intel Xeon).", "The learned potential PET-OMat, screening and relaxations of candidate slabs, 4 runs: from 60 s (at most 112 atoms, 1 face) to 6.2 min (at most 200 atoms, 3 faces) on 16 vCPUs, summing to 14 min.", "r²SCAN relaxation in a fixed cell, 6 runs (64 atoms, cell with vacuum): from 7.0 min (20 k-points, 9 steps) to 12 min (25 k-points, 9 steps) on 16 vCPUs (Intel Xeon), summing to 59 min.", "r²SCAN single point, 9 runs: from 6.1 min (32 atoms, 336 k-points) to 12 min (64 atoms, 49 k-points, cell with vacuum) on 16 vCPUs (Intel Xeon), summing to 71 min.", "Together these used 38 vCPU-hours.", "These runs were for 6 cuts of its faces together."]}}